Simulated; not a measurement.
{"material": "amorphous SiO₂/largely crystalline HfO₂ with an oxide layer of 75% Ag and 25% Mo", "family": "dipole layers between amorphous silica and largely crystalline hafnia", "design": {"dopant": "Mo", "codopant": "Ag", "share": 75}, "added_cations_1e14_per_cm2": {"Ag": 5.44, "Mo": 1.81}, "method": "Learned potentials made this structure. NEP89 quenched the two films, and PET-MAD relaxed them, and then, with every mass set to 25 u, melted the middle of the stack at 5000 K, held it at 3200 K for 4.5 ps, cooled it to 1400 K in 9 ps and then to 100 K, and relaxed it. r²SCAN at 500 eV (PAW, Γ point, dipole correction) then relaxed it for up to 12 steps, towards 0.12 eV/Å. Atoms tagged 0 stayed where the potentials put them, and those tagged 2 moved as one body. The undoped stacks' and crystalline oxides' values were calculated beforehand in the DFT code, with the same PAW files. A threshold shift is the vacuum step of a blank, which is the same stack with a layer of HfO₂, less this stack's.", "check_against_measurements": "This method missed its check: for six elements, differences between mean shifts were 0.32 V off, where 0.25 was allowed and predicting no change gives 0.44. That supports a large change's direction, and not its size. The other quantities are unchecked. No measured shift was compared for Ag. No measured shift was compared for Mo.", "limits": "There is no silicon channel, gate metal or fixed charge, and the layer was put at the interface by hand. The potentials have no explicit long-range electrostatics. PET-MAD's energies favour large dipoles more than r²SCAN's do, so it probably exaggerates differences between layers. The slab's free faces can set its gap. The melt's height is fixed by an assumed volume for each oxide, which the added thickness mostly repeats.", "note": "This is one small glass. Its step scatters from glass to glass by 0.6 to 1.2 V, depending on the layer, so only the mean of many is a prediction. A state's shares are as the DFT code divides it among the atoms, and another division would give other shares.", "zero_of_the_shifts": "The blank only adds HfO₂ to HfO₂, which should shift nothing, yet its vacuum step lies 0.26 ± 0.05 V from that of the stack with no layer, for an unknown cause. So the zero of these shifts is unsure by about that much, and those from the blank were mostly more negative than the measured ones.", "threshold_shift_of_all_cells_V": {"mean": -0.892, "standard_error": 0.084, "cells": 124, "mean_from_the_stack_with_no_layer": -0.617}, "r2SCAN": {"vacuum_step_hafnia_less_silica_eV": -0.643, "slab_gap_eV": 2.347, "highest_filled_state_shares": {"O": 0.41, "Si": 0.01, "Hf": 0.01, "Ag": 0.56, "Mo": 0.01}, "lowest_empty_state_shares": {"O": 0.36, "Si": 0.01, "Hf": 0.03, "Ag": 0.09, "Mo": 0.52}, "threshold_shift_V": -0.819, "largest_force_left_eV_per_angstrom": 0.621, "dopants": {"Ag": {"effective_coordination_number": 3.0, "oxygen_bond_angstrom": 2.263, "share_of_its_oxygens_on_Si": 0.43, "share_of_its_oxygens_on_Hf": 0.57}, "Mo": {"effective_coordination_number": 3.94, "oxygen_bond_angstrom": 1.794, "share_of_its_oxygens_on_Si": 0.22, "share_of_its_oxygens_on_Hf": 0.33}}, "Si_O_Si_bridges": 44, "oxygens_on_one_Si": 8, "O_O_bonds": 0}, "structure_from_the_learned_potentials": {"cell_angstrom": [10.5, 10.5, 29.0], "elements": "O Si O O O O O O O O O O O Si Si Si O O Si Si O O O O Si Si O Si Si O Si O Si O O O O Si O Si Si O O O Si O O O O O Si O O O O O O O Si O Si O Si O O Si Si Si Si O O O Hf O O Hf Hf O O O O O O O O O O O O Hf O O O Hf O Hf O O O O O O Hf O Hf O O Hf Hf Hf O O Hf O O O Hf Hf O O O O Hf O Hf Hf O Hf O Hf O Hf O O Hf Hf O O O Hf O O O Hf O Ag O Mo O Mo Ag O Ag O O Ag O O O Ag Ag", "tags": "01100111000100001100110111110001100100111000001010010110000111100011001111121122222111212221111211212221112211212222112211212122112221122211121211111111111111111", "positions_angstrom": [[9.02, 7.674, 5.982], [5.17, 7.51, 11.144], [2.91, 5.046, 12.82], [6.569, 7.898, 8.592], [5.704, 0.952, 7.634], [3.158, 1.667, 16.432], [4.579, 6.819, 12.449], [2.636, 1.766, 9.458], [7.184, 9.766, 6.044], [5.627, 4.313, 5.416], [6.888, 3.154, 7.301], [0.752, 2.352, 11.069], [9.786, 10.264, 5.942], [10.114, 6.482, 6.32], [3.222, 9.884, 6.262], [6.782, 3.162, 5.672], [8.622, 8.163, 13.246], [9.019, 1.578, 14.757], [4.653, 4.762, 6.682], [9.652, 3.538, 5.957], [5.803, 6.238, 10.349], [2.036, 6.937, 10.853], [3.261, 10.345, 7.814], [5.567, 2.828, 9.69], [4.507, 5.275, 12.927], [2.554, 7.923, 9.66], [1.908, 9.454, 9.721], [1.632, 1.117, 16.332], [9.175, 4.836, 8.579], [6.327, 1.685, 5.182], [5.993, 0.391, 6.11], [7.067, 10.414, 9.781], [7.495, 0.913, 11.025], [0.166, 2.249, 5.815], [3.303, 5.57, 6.257], [9.0, 6.323, 18.198], [5.41, 5.811, 7.648], [2.508, 6.942, 6.674], [6.236, 1.637, 11.758], [5.169, 2.763, 11.287], [7.636, 8.992, 9.211], [2.224, 7.022, 8.267], [3.272, 8.268, 6.182], [9.987, 6.098, 7.912], [8.67, 9.215, 6.473], [1.891, 0.118, 5.641], [8.416, 8.344, 10.523], [4.352, 3.371, 7.518], [3.599, 6.107, 20.047], [10.084, 5.055, 5.51], [0.534, 0.724, 6.344], [9.69, 4.257, 10.006], [1.067, 7.062, 5.963], [1.116, 2.216, 13.758], [5.362, 4.17, 12.087], [8.748, 9.251, 8.094], [8.274, 3.358, 5.101], [9.363, 3.619, 7.54], [5.638, 2.512, 8.107], [3.616, 2.371, 11.609], [7.833, 8.803, 12.039], [0.445, 5.366, 12.148], [9.748, 3.001, 11.063], [4.597, 10.316, 5.542], [0.81, 0.624, 7.974], [6.348, 6.304, 8.848], [2.292, 2.733, 10.71], [1.908, 5.455, 11.575], [2.168, 0.381, 8.864], [7.698, 5.417, 8.843], [6.242, 8.558, 11.76], [2.306, 4.332, 10.424], [0.181, 7.443, 18.689], [9.315, 3.281, 12.597], [7.198, 8.782, 20.15], [1.919, 0.717, 23.466], [1.848, 10.211, 19.719], [1.819, 6.21, 18.164], [3.668, 7.116, 23.898], [3.668, 9.922, 23.839], [7.167, 9.924, 23.847], [7.17, 1.866, 23.897], [3.669, 4.673, 23.844], [0.132, 0.862, 20.044], [7.198, 3.566, 20.27], [3.557, 0.844, 19.553], [8.909, 4.72, 21.89], [1.876, 8.695, 18.347], [8.918, 7.441, 22.083], [8.918, 0.719, 23.469], [5.417, 9.968, 21.885], [7.156, 0.816, 20.118], [8.844, 1.056, 18.2], [5.391, 10.199, 19.681], [8.886, 8.786, 18.189], [1.919, 5.967, 23.471], [6.724, 6.531, 16.383], [3.755, 3.565, 20.17], [8.908, 9.968, 21.885], [10.179, 4.542, 15.051], [7.166, 4.675, 23.852], [5.418, 4.719, 21.89], [5.42, 0.718, 23.47], [0.103, 8.805, 20.215], [5.374, 4.89, 19.806], [3.652, 8.87, 20.218], [3.668, 1.864, 23.897], [0.169, 3.304, 22.371], [0.052, 2.294, 18.504], [1.938, 4.842, 19.769], [1.916, 4.715, 21.888], [8.857, 3.579, 18.237], [3.67, 8.553, 22.368], [1.919, 2.189, 22.079], [5.419, 7.44, 22.085], [1.916, 9.964, 21.884], [3.585, 7.548, 18.616], [8.919, 4.937, 19.771], [0.166, 9.923, 23.836], [0.17, 7.116, 23.897], [5.602, 1.074, 18.13], [1.947, 3.319, 18.414], [0.169, 8.552, 22.367], [0.181, 6.067, 20.12], [7.169, 3.309, 22.374], [8.889, 10.184, 19.767], [7.17, 7.117, 23.899], [3.669, 3.304, 22.371], [0.107, 3.574, 20.191], [7.21, 2.241, 18.686], [0.17, 1.864, 23.896], [8.917, 5.97, 23.474], [5.421, 2.191, 22.085], [7.139, 6.078, 19.908], [7.139, 7.482, 18.473], [5.42, 5.968, 23.475], [8.919, 2.192, 22.083], [0.168, 4.674, 23.842], [5.394, 8.716, 18.304], [3.883, 2.374, 18.184], [3.881, 7.302, 16.324], [1.919, 7.438, 22.081], [1.179, 10.378, 15.411], [7.168, 8.558, 22.371], [1.346, 0.703, 17.932], [9.68, 6.377, 13.818], [8.637, 1.931, 10.505], [4.948, 5.934, 16.203], [4.12, 8.179, 10.1], [10.118, 2.828, 14.287], [10.005, 9.637, 16.579], [5.099, 5.337, 14.432], [10.074, 9.871, 13.892], [5.253, 6.234, 18.232], [8.102, 10.408, 12.15], [9.798, 6.73, 10.942], [5.614, 3.552, 18.275], [3.94, 4.57, 16.697], [0.516, 2.357, 16.334], [8.464, 5.311, 16.056], [1.626, 4.642, 16.257]]}, "structure_after_r2SCAN": {"cell_angstrom": [10.5, 10.5, 29.0], "elements": "O Si O O O O O O O O O O O Si Si Si O O Si Si O O O O Si Si O Si Si O Si O Si O O O O Si O Si Si O O O Si O O O O O Si O O O O O O O Si O Si O Si O O Si Si Si Si O O O Hf O O Hf Hf O O O O O O O O O O O O Hf O O O Hf O Hf O O O O O O Hf O Hf O O Hf Hf Hf O O Hf O O O Hf Hf O O O O Hf O Hf Hf O Hf O Hf O Hf O O Hf Hf O O O Hf O O O Hf O Ag O Mo O Mo Ag O Ag O O Ag O O O Ag Ag", "tags": "01100111000100001100110111110001100100111000001010010110000111100011001111121122222111212221111211212221112211212222112211212122112221122211121211111111111111111", "positions_angstrom": [[9.02, 7.674, 5.982], [5.096, 7.431, 11.156], [2.794, 4.999, 12.754], [6.569, 7.898, 8.592], [5.704, 0.952, 7.634], [2.388, 0.798, 16.75], [4.544, 6.735, 12.476], [2.577, 1.776, 9.463], [7.184, 9.766, 6.044], [5.627, 4.313, 5.416], [6.888, 3.154, 7.301], [0.743, 2.373, 11.198], [9.786, 10.264, 5.942], [10.114, 6.482, 6.32], [3.222, 9.884, 6.262], [6.782, 3.162, 5.672], [8.368, 7.813, 13.158], [8.13, 1.488, 14.714], [4.653, 4.762, 6.682], [9.652, 3.538, 5.957], [5.766, 6.197, 10.332], [1.903, 6.926, 10.843], [3.261, 10.345, 7.814], [5.551, 2.823, 9.691], [4.381, 5.2, 12.955], [2.49, 7.902, 9.672], [1.895, 9.451, 9.708], [0.883, 0.198, 16.649], [9.175, 4.836, 8.579], [6.327, 1.685, 5.182], [5.993, 0.391, 6.11], [7.051, 10.398, 9.787], [7.483, 0.84, 11.075], [0.166, 2.249, 5.815], [3.303, 5.57, 6.257], [8.21, 5.213, 18.535], [5.41, 5.811, 7.648], [2.508, 6.942, 6.674], [6.225, 1.619, 11.756], [5.153, 2.743, 11.292], [7.629, 8.99, 9.212], [2.224, 7.022, 8.267], [3.272, 8.268, 6.182], [9.987, 6.098, 7.912], [8.67, 9.215, 6.473], [1.891, 0.118, 5.641], [8.368, 8.311, 10.521], [4.352, 3.371, 7.518], [2.835, 4.992, 20.298], [10.084, 5.055, 5.51], [0.534, 0.724, 6.344], [9.624, 4.179, 10.009], [1.067, 7.062, 5.963], [0.38, 1.372, 14.003], [5.308, 4.14, 12.118], [8.748, 9.251, 8.094], [8.274, 3.358, 5.101], [9.363, 3.619, 7.54], [5.638, 2.512, 8.107], [3.588, 2.368, 11.594], [7.719, 8.704, 12.028], [0.333, 5.297, 12.135], [9.71, 2.958, 11.124], [4.597, 10.316, 5.542], [0.81, 0.624, 7.974], [6.348, 6.304, 8.848], [2.253, 2.739, 10.721], [1.79, 5.431, 11.535], [2.168, 0.381, 8.864], [7.698, 5.417, 8.843], [6.138, 8.527, 11.708], [2.216, 4.326, 10.373], [-0.614, 6.33, 19.009], [9.178, 3.206, 12.645], [6.4, 7.692, 20.473], [1.096, -0.398, 23.772], [1.025, 9.09, 20.027], [1.038, 5.121, 18.477], [2.845, 6.0, 24.204], [2.845, 8.808, 24.144], [6.344, 8.809, 24.152], [6.347, 0.751, 24.203], [2.845, 3.558, 24.15], [-0.686, -0.245, 20.302], [6.35, 2.451, 20.556], [2.746, -0.293, 19.991], [8.085, 3.605, 22.196], [1.058, 7.614, 18.631], [8.094, 6.326, 22.388], [8.094, -0.396, 23.774], [4.594, 8.853, 22.191], [6.355, -0.276, 20.417], [8.018, -0.052, 18.477], [4.586, 9.063, 20.024], [8.12, 7.694, 18.501], [1.096, 4.852, 23.777], [6.164, 5.742, 16.724], [2.923, 2.451, 20.505], [8.084, 8.853, 22.19], [9.816, 3.974, 15.328], [6.343, 3.56, 24.158], [4.594, 3.604, 22.195], [4.596, -0.397, 23.776], [-0.7, 7.698, 20.528], [4.559, 3.798, 20.079], [2.83, 7.727, 20.51], [2.845, 0.748, 24.202], [-0.654, 2.189, 22.676], [-0.781, 1.223, 18.777], [1.128, 3.762, 20.085], [1.093, 3.6, 22.194], [8.015, 2.468, 18.562], [2.847, 7.438, 22.673], [1.096, 1.074, 22.385], [4.595, 6.325, 22.391], [1.093, 8.849, 22.189], [2.787, 6.442, 18.867], [8.098, 3.821, 20.075], [-0.657, 8.808, 24.142], [-0.654, 6.0, 24.202], [4.747, -0.064, 18.488], [1.146, 2.291, 18.716], [-0.654, 7.437, 22.672], [-0.619, 4.964, 20.437], [6.345, 2.194, 22.679], [8.081, 9.091, 20.072], [6.347, 6.002, 24.205], [2.846, 2.189, 22.676], [-0.707, 2.467, 20.483], [6.362, 1.129, 18.979], [-0.653, 0.749, 24.201], [8.094, 4.855, 23.78], [4.598, 1.076, 22.39], [6.312, 4.964, 20.206], [6.363, 6.393, 18.798], [4.596, 4.854, 23.78], [8.095, 1.077, 22.388], [-0.656, 3.559, 24.147], [4.609, 7.607, 18.637], [3.03, 1.2, 18.625], [3.1, 6.341, 16.637], [1.095, 6.323, 22.387], [0.593, 9.41, 15.737], [6.345, 7.443, 22.676], [0.651, -0.303, 18.243], [9.471, 5.866, 13.916], [8.671, 1.814, 10.565], [4.381, 5.179, 16.357], [4.044, 8.1, 10.124], [9.542, 2.386, 14.361], [9.231, 8.689, 16.891], [4.78, 5.183, 14.507], [9.84, 8.776, 14.266], [4.49, 5.121, 18.419], [8.018, 10.289, 12.198], [9.662, 6.662, 11.0], [4.688, 2.429, 18.579], [3.641, 3.631, 16.392], [-0.312, 1.345, 16.651], [8.022, 4.828, 16.11], [1.29, 3.439, 16.526]]}, "run_times": ["melt and quench of 2 cells with the learned potential PET-MAD, 64 runs (161 atoms): 1,907 to 6,423 s each on 4 vCPUs (AMD EPYC, Intel Xeon).", "r²SCAN relaxation, 124 runs (161 atoms): 119 to 1,151 s each on 16 vCPUs (AMD EPYC, Intel Xeon).", "HSE06 single point, 4 runs (161 atoms): 482 to 932 s each on 16 vCPUs (AMD EPYC, Intel Xeon)."]}